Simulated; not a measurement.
{"series": "on bare Ge(100), with buckled dimers (p(2×2)): MoO₂Cl₂ loses one Cl after another, the first as it arrives from the gas", "what_changes": "the number of ligands already lost", "about": "These values are gathered from the members' own records, and the series may have further members that aren't given here. A pair of members is compared in the methods that have both. The methods disagree on it if two put it in opposite orders, each by more than any stated margin, and it's otherwise too close to tell if one is within that margin. Signs are counted likewise. A percentage is null where the mean size is within the margin. Agreement between methods doesn't show that they're right.", "quantities": [{"quantity": "the barrier from the lowest earlier minimum on the surface to the saddle, in eV", "methods_and_checks": [{"for": ["0"], "about": "Plane-wave PAW DFT on slabs in the DFT code, with no zero-point terms. A learned potential proposed the structures, r²SCAN+rVV10 converged them, and any other method is a single point on those. This sort of step missed our check against measurements. Against 2 measured activation energies of water's and methanol's sticking on Si(001), with zero-point terms added, r²SCAN+rVV10 was off by 0.45 eV on average (123% of their mean size), and too low in each. On the same structures the error was 0.27 eV (74%) in HSE06-D3(BJ), 0.33 eV (92%) in rev-vdW-DF2, 0.15 eV (40%) in RPBE. An apparent activation energy of sticking is only a rough measure of the saddle's energy from the gas. No precursor was checked. RPBE has no dispersion term, so can put a state that dispersion binds, as it does a large adsorbed molecule, far too high. The methods' agreement is therefore also counted without it."}, {"for": ["1"], "about": "Plane-wave PAW DFT on slabs in the DFT code, with no zero-point terms. A learned potential proposed the structures, r²SCAN+rVV10 converged them, and any other method is a single point on those. This sort of step hasn't been checked against measurements. Where 17 of our saddles' energies from the gas were set against experiments, mostly for small molecules on silicon and metals, r²SCAN+rVV10 was off by 0.38 eV on average (70% of their mean size), and too low in 16. On the same structures the error was 0.30 eV (55%) in rev-vdW-DF2, 0.28 eV (51%) in RPBE. RPBE has no dispersion term, so can put a state that dispersion binds, as it does a large adsorbed molecule, far too high. The methods' agreement is therefore also counted without it."}], "members": [{"member": "0", "note": "Its own record lists a doubt. One of its states has partly filled levels, and so no true spin state.", "r²SCAN+rVV10": 0.15, "HSE06-D3(BJ)": 0.24, "rev-vdW-DF2": 0.15, "RPBE": 0.36}, {"member": "1", "note": "Its own record lists a doubt.", "r²SCAN+rVV10": 1.26, "HSE06-D3(BJ)": 1.17, "rev-vdW-DF2": 1.23, "RPBE": 1.51}], "agreement": {"margin": 0.03, "all methods but RPBE": {"on_each_member's_sign": {"agree": 2, "disagree": 0}, "on_each_pair's_order": {"agree": 1, "disagree": 0}}, "all methods": {"on_each_member's_sign": {"agree": 2, "disagree": 0}, "on_each_pair's_order": {"agree": 1, "disagree": 0}}, "HSE06-D3(BJ) against r²SCAN+rVV10": {"on_each_member's_sign": {"agree": 2, "disagree": 0}, "on_each_pair's_order": {"agree": 1, "disagree": 0}, "mean_difference": 0.0, "mean_absolute_difference_as_percent_of_the_mean_size": 12.8, "mean_absolute_difference_in_changes_between_members_as_percent_of_their_mean_size": 16.2}, "rev-vdW-DF2 against r²SCAN+rVV10": {"on_each_member's_sign": {"agree": 2, "disagree": 0}, "on_each_pair's_order": {"agree": 1, "disagree": 0}, "mean_difference": -0.015, "mean_absolute_difference_as_percent_of_the_mean_size": 2.1, "mean_absolute_difference_in_changes_between_members_as_percent_of_their_mean_size": 2.7}, "RPBE against r²SCAN+rVV10": {"on_each_member's_sign": {"agree": 2, "disagree": 0}, "on_each_pair's_order": {"agree": 1, "disagree": 0}, "mean_difference": 0.23, "mean_absolute_difference_as_percent_of_the_mean_size": 32.6, "mean_absolute_difference_in_changes_between_members_as_percent_of_their_mean_size": 3.6}}}, {"quantity": "the largest rise on the whole way from the reactants to the products, any desorption included, in eV", "methods_and_checks": [{"for": ["0"], "about": "Plane-wave PAW DFT on slabs in the DFT code, with no zero-point terms. A learned potential proposed the structures, r²SCAN+rVV10 converged them, and any other method is a single point on those. This sort of step missed our check against measurements. Against 2 measured activation energies of water's and methanol's sticking on Si(001), with zero-point terms added, r²SCAN+rVV10 was off by 0.45 eV on average (123% of their mean size), and too low in each. On the same structures the error was 0.27 eV (74%) in HSE06-D3(BJ), 0.33 eV (92%) in rev-vdW-DF2, 0.15 eV (40%) in RPBE. An apparent activation energy of sticking is only a rough measure of the saddle's energy from the gas. No precursor was checked. RPBE has no dispersion term, so can put a state that dispersion binds, as it does a large adsorbed molecule, far too high. The methods' agreement is therefore also counted without it."}, {"for": ["1"], "about": "Plane-wave PAW DFT on slabs in the DFT code, with no zero-point terms. A learned potential proposed the structures, r²SCAN+rVV10 converged them, and any other method is a single point on those. This sort of step hasn't been checked against measurements. Where 17 of our saddles' energies from the gas were set against experiments, mostly for small molecules on silicon and metals, r²SCAN+rVV10 was off by 0.38 eV on average (70% of their mean size), and too low in 16. On the same structures the error was 0.30 eV (55%) in rev-vdW-DF2, 0.28 eV (51%) in RPBE. RPBE has no dispersion term, so can put a state that dispersion binds, as it does a large adsorbed molecule, far too high. The methods' agreement is therefore also counted without it."}], "members": [{"member": "0", "note": "Its own record lists a doubt. One of its states has partly filled levels, and so no true spin state.", "r²SCAN+rVV10": 0.15, "HSE06-D3(BJ)": 0.24, "rev-vdW-DF2": 0.15, "RPBE": 0.36}, {"member": "1", "note": "Its own record lists a doubt.", "r²SCAN+rVV10": 1.26, "HSE06-D3(BJ)": 1.17, "rev-vdW-DF2": 1.23, "RPBE": 1.51}], "agreement": {"margin": 0.03, "all methods but RPBE": {"on_each_member's_sign": {"agree": 2, "disagree": 0}, "on_each_pair's_order": {"agree": 1, "disagree": 0}}, "all methods": {"on_each_member's_sign": {"agree": 2, "disagree": 0}, "on_each_pair's_order": {"agree": 1, "disagree": 0}}, "HSE06-D3(BJ) against r²SCAN+rVV10": {"on_each_member's_sign": {"agree": 2, "disagree": 0}, "on_each_pair's_order": {"agree": 1, "disagree": 0}, "mean_difference": 0.0, "mean_absolute_difference_as_percent_of_the_mean_size": 12.8, "mean_absolute_difference_in_changes_between_members_as_percent_of_their_mean_size": 16.2}, "rev-vdW-DF2 against r²SCAN+rVV10": {"on_each_member's_sign": {"agree": 2, "disagree": 0}, "on_each_pair's_order": {"agree": 1, "disagree": 0}, "mean_difference": -0.015, "mean_absolute_difference_as_percent_of_the_mean_size": 2.1, "mean_absolute_difference_in_changes_between_members_as_percent_of_their_mean_size": 2.7}, "RPBE against r²SCAN+rVV10": {"on_each_member's_sign": {"agree": 2, "disagree": 0}, "on_each_pair's_order": {"agree": 1, "disagree": 0}, "mean_difference": 0.23, "mean_absolute_difference_as_percent_of_the_mean_size": 32.6, "mean_absolute_difference_in_changes_between_members_as_percent_of_their_mean_size": 3.6}}}, {"quantity": "the reaction energy, in eV", "methods_and_checks": [{"for": ["0"], "about": "Plane-wave PAW DFT on slabs in the DFT code, with no zero-point terms. A learned potential proposed the structures, r²SCAN+rVV10 converged them, and any other method is a single point on those. This sort of step missed our check against measurements. Against 2 measured activation energies of water's and methanol's sticking on Si(001), with zero-point terms added, r²SCAN+rVV10 was off by 0.45 eV on average (123% of their mean size), and too low in each. On the same structures the error was 0.27 eV (74%) in HSE06-D3(BJ), 0.33 eV (92%) in rev-vdW-DF2, 0.15 eV (40%) in RPBE. An apparent activation energy of sticking is only a rough measure of the saddle's energy from the gas. No precursor was checked. RPBE has no dispersion term, so can put a state that dispersion binds, as it does a large adsorbed molecule, far too high. The methods' agreement is therefore also counted without it."}, {"for": ["1"], "about": "Plane-wave PAW DFT on slabs in the DFT code, with no zero-point terms. A learned potential proposed the structures, r²SCAN+rVV10 converged them, and any other method is a single point on those. This sort of step hasn't been checked against measurements. Where 17 of our saddles' energies from the gas were set against experiments, mostly for small molecules on silicon and metals, r²SCAN+rVV10 was off by 0.38 eV on average (70% of their mean size), and too low in 16. On the same structures the error was 0.30 eV (55%) in rev-vdW-DF2, 0.28 eV (51%) in RPBE. RPBE has no dispersion term, so can put a state that dispersion binds, as it does a large adsorbed molecule, far too high. The methods' agreement is therefore also counted without it."}], "members": [{"member": "0", "note": "Its own record lists a doubt. One of its states has partly filled levels, and so no true spin state.", "r²SCAN+rVV10": -2.07, "HSE06-D3(BJ)": -2.31, "rev-vdW-DF2": -1.67, "RPBE": -0.71}, {"member": "1", "note": "Its own record lists a doubt.", "r²SCAN+rVV10": 0.59, "HSE06-D3(BJ)": 0.33, "rev-vdW-DF2": 0.75, "RPBE": 0.78}], "agreement": {"margin": 0.03, "all methods but RPBE": {"on_each_member's_sign": {"agree": 2, "disagree": 0}, "on_each_pair's_order": {"agree": 1, "disagree": 0}}, "all methods": {"on_each_member's_sign": {"agree": 2, "disagree": 0}, "on_each_pair's_order": {"agree": 1, "disagree": 0}}, "HSE06-D3(BJ) against r²SCAN+rVV10": {"on_each_member's_sign": {"agree": 2, "disagree": 0}, "on_each_pair's_order": {"agree": 1, "disagree": 0}, "mean_difference": -0.25, "mean_absolute_difference_as_percent_of_the_mean_size": 18.8, "mean_absolute_difference_in_changes_between_members_as_percent_of_their_mean_size": 0.8}, "rev-vdW-DF2 against r²SCAN+rVV10": {"on_each_member's_sign": {"agree": 2, "disagree": 0}, "on_each_pair's_order": {"agree": 1, "disagree": 0}, "mean_difference": 0.28, "mean_absolute_difference_as_percent_of_the_mean_size": 21.1, "mean_absolute_difference_in_changes_between_members_as_percent_of_their_mean_size": 9.0}, "RPBE against r²SCAN+rVV10": {"on_each_member's_sign": {"agree": 2, "disagree": 0}, "on_each_pair's_order": {"agree": 1, "disagree": 0}, "mean_difference": 0.775, "mean_absolute_difference_as_percent_of_the_mean_size": 58.3, "mean_absolute_difference_in_changes_between_members_as_percent_of_their_mean_size": 44.0}}}]}